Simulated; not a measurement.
{"series": "Core levels after adsorption of O3 on bare oxides", "what_changes": "the oxide", "about": "These values are gathered from the members' own records, and the series may have further members that aren't given here. A pair of members is compared in the methods that have both. The methods disagree on it if two put it in opposite orders, each by more than any stated margin, and it's otherwise too close to tell if one is within that margin. Signs are counted likewise. A percentage is null where the mean size is within the margin. Agreement between methods doesn't show that they're right.", "quantities": [{"quantity": "shift from the substrate's own line, of a surface atom that the species has changed, in eV", "methods_and_checks": ["Plane-wave PAW DFT in VASP 6.6.1, as the difference of total energies with and without a core hole, corrected on a surface for the hole's periodic images. Each functional takes the same structure, which r²SCAN+rVV10 in our DFT code relaxed, mostly from a learned potential's proposal. Each element's binding energies are tied to one measured line, so the functionals' agreement on their size shows little, and it's their changes between members that test them. The runs have a frozen core, and on our test molecules r²SCAN's 2p shifts of Al, Si, P and S were on average 6 to 7% larger than all-electron PySCF's, by up to 0.6 eV, and some metals' were off by as large a share or more. A small shift whose initial- and final-state parts nearly cancel can be off by a larger one. A member with unlike atoms of an element gives the sort that its note names. Unless the quantity names an element, that atom can be of another element from one member to the next, as the one that binds comes first. Outside metals each face has its own zero, its vacuum level, so a change of binding energy between faces includes that of their potentials, and spectra wouldn't show it as it stands. Members can differ in their site and coverage, and their own records have the known errors."], "members": [{"member": "bare anatase TiO₂(101)", "note": "2p3/2 of surface Ti bonded to 5 O, and to O of the species", "r²SCAN": -0.04, "HSE06": -0.06, "PBEsol": -0.04}, {"member": "bare monoclinic ZrO₂(-111)", "note": "3d5/2 of surface Zr bonded to 6 O, and to O of the species; its sort is unchecked against measurements", "r²SCAN": -0.03, "HSE06": -0.02, "PBEsol": -0.04}], "agreement": {"margin": 0.1, "all methods": {"on_each_member's_sign": {"agree": 0, "disagree": 0, "too_close_to_tell": 2}, "on_each_pair's_order": {"agree": 0, "disagree": 0, "too_close_to_tell": 1}}, "HSE06 against r²SCAN": {"on_each_member's_sign": {"agree": 0, "disagree": 0, "too_close_to_tell": 2}, "on_each_pair's_order": {"agree": 0, "disagree": 0, "too_close_to_tell": 1}, "mean_difference": -0.005, "mean_absolute_difference_as_percent_of_the_mean_size": null, "mean_absolute_difference_in_changes_between_members_as_percent_of_their_mean_size": null}, "PBEsol against r²SCAN": {"on_each_member's_sign": {"agree": 0, "disagree": 0, "too_close_to_tell": 2}, "on_each_pair's_order": {"agree": 0, "disagree": 0, "too_close_to_tell": 1}, "mean_difference": -0.005, "mean_absolute_difference_as_percent_of_the_mean_size": null, "mean_absolute_difference_in_changes_between_members_as_percent_of_their_mean_size": null}}}]}